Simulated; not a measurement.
{"formula": "SiSeS", "space_group": "C2/m", "property": "surface energy and band edges", "of": {"face": "(0 0 1)", "termination": "Se, with S at 1.23 Å beneath it as cut"}, "method": {"name": "r²SCAN+rVV10 on a slab, with HSE06 for the band edges that are marked so", "program": "dft", "known_error": "In our tests on ten faces, ionisation energies were on average 0.4 eV off in HSE06 and 0.8 in r²SCAN, and up to 1.1 and 1.7 too low (MgO), and seven faces' affinities 0.3 and 0.4 eV off on average, and up to 0.9 and 1.2; the surface energy is untested."}, "notes": ["Layers, chains or molecules can stay where the learned potential left them, with forces under the limit, so the outer atoms' moves are unsure.", "The cut breaks no bond between nearest neighbours.", "The slab is bare and stoichiometric. A learned potential (PET-OMat) chose its cut and starting positions, from which r²SCAN+rVV10 relaxed it, with its middle held. A reconstruction may have been missed.", "The remaining notes are on the crystal's structure and ground state.", "The gap in r²SCAN+rVV10 is typically 20 to 30% too narrow, by our tests."], "structure": {"cell": {"a": 11.296, "b": 5.684, "c": 5.688, "beta": 120.38}, "sites": [["Si", "4g", 0, 0.2439, 0], ["Se", "4i", 0.3734, 0, 0.6543], ["S", "4i", 0.1137, 0, 0.9046]], "relaxed_in": "r²SCAN+rVV10", "starting_structure": "a calculated one from the Open Quantum Materials Database", "slab": {"atoms": 30, "thickness_A": 24.5, "surface_cell": {"a": 5.68, "b": 6.32, "gamma": 63.3}}}, "values": {"surface_energy_J_per_m2": 0.12, "ionisation_energy_eV": 5.96, "electron_affinity_eV": 3.48, "ionisation_energy_hse06_eV": 6.35, "electron_affinity_hse06_eV": 3.2, "gap_at_face_eV": 2.49, "tensile_surface_stress_averaged_over_directions_N_per_m": 0.0, "outer_atoms_move_out_from_slab_middle_A": {"Se": 0.08}}, "ground_state": {"method": "r²SCAN+rVV10", "program": "dft", "energy_above_hull_meV_per_atom": 15, "magnetic_order": "none"}, "run_times": {"this_property": ["The learned potential PET-OMat, first guess at the structure, which DFT may not use (6 atoms): 7 s on 4 vCPUs (AMD EPYC).", "The learned potential PET-OMat, screening and relaxations of candidate slabs, 3 runs (at most 128 atoms): from 28 s (1 face) to 97 s (14 faces) on 16 vCPUs (Intel Xeon), summing to 2.8 min.", "r²SCAN+rVV10 relaxation in a fixed cell, 6 runs (9 k-points, cell with vacuum): from 9 s (18 atoms, 5 steps) to 18 s (30 atoms, 4 steps) on 16 vCPUs (AMD EPYC), summing to 78 s.", "r²SCAN+rVV10 single point, 9 runs: from 9 s (6 atoms, 80 k-points) to 29 s (18 atoms, 16 k-points, cell with vacuum) on 4 vCPUs (AMD EPYC), summing to 2.6 min.", "r²SCAN+rVV10 single point, 3 runs (30 atoms, 16 k-points, cell with vacuum): 10 to 19 s each on 16 vCPUs (AMD EPYC), summing to 44 s.", "r²SCAN+rVV10 single point with band energies, 3 runs (30 atoms, 16 k-points, cell with vacuum): from 25 s (bands at 26 k-points) to 28 s (bands at 28 k-points) on 16 vCPUs (AMD EPYC), summing to 80 s.", "r²SCAN+rVV10 single point with band energies, 2 runs (6 atoms, bands at 1 k-point): 7 s (60 k-points) and 7 s (48 k-points) on 4 vCPUs (AMD EPYC).", "HSE06 single point with band energies, 2 runs (6 atoms, 60 k-points): 11 s (bands at 1 k-point) and 14 s (bands at 3 k-points) on 16 vCPUs (AMD EPYC).", "HSE06 single point, 3 runs (18 atoms, 9 k-points, cell with vacuum): 2.5 to 3.5 min each on 16 vCPUs (AMD EPYC), summing to 8.6 min.", "Together these used 4.2 vCPU-hours.", "These runs were for 3 cuts of its faces together."]}}